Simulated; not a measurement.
{"formula": "CaPtCu4", "space_group": "P-6m2", "property": "relaxed structure and formation energy", "method": {"name": "r²SCAN", "program": "our DFT code", "known_error": "On alloys and other crystals with few anions or none in our tests, it missed measured formation enthalpies by 0.05 eV per atom and volumes by 1.5% on average. Its competing phases and elements may have used any of our builds. Put on one zero, their energies agreed within 0.13 meV per atom in nine of ten, but about one magnetic run in fifty ended in another state."}, "notes": ["A learned potential took the relaxation's first steps, and DFT finished it. No distortion of lower symmetry was looked for, except any that an order of spins or orbitals brings, so the crystal may be unstable against one.", "The values with spin–orbit coupling rest on a further run, with no atom moved. All the others leave it out. In our tests on six compounds, our DFT code and VASP differed by 0.01 eV per atom on average in the coupling's effect on the formation energy.", "The hull is built from a list of measured and predicted phases of these elements, in the same method. Most of those were relaxed by a learned potential and then loosely by DFT, which in a few left the potential's cell as it was.", "In our tests the cohesive energies of 22 transition metals missed by 0.4 eV per atom on average, and a compound carries its elements' errors in proportion.", "The states at the Fermi level are averaged over about 0.1 eV.", "A label such as Cu1 counts that element's sites, in the structure's order.", "The formation energy is relative to fcc Ca, fcc Pt and fcc Cu.", "Our list of phases has no other structure of this formula, so none was compared."], "structure": {"cell": {"a": 5.071, "c": 4.139}, "sites": [["Ca", "1a", 0, 0, 0], ["Pt", "1c", "1/3", "2/3", 0], ["Cu", "1e", "2/3", "1/3", 0], ["Cu", "3k", 0.5038, 0.4962, 0.5]], "relaxed_in": "r²SCAN", "before_relaxation": {"source": "a calculated one, made by putting other elements into a structure from the Materials Project or the Crystallography Open Database and relaxing it with the learned potential PET-OMat", "space_group": "P-6m2", "cell": {"a": 5.115, "c": 4.176}, "sites": [["Ca", "1a", 0, 0, 0], ["Pt", "1c", "1/3", "2/3", 0], ["Cu", "1e", "2/3", "1/3", 0], ["Cu", "3k", 0.5037, 0.4963, 0.5]]}}, "values": {"formation_energy_eV_per_atom": -0.323, "energy_above_hull_meV_per_atom": 25, "cohesive_energy_eV_per_atom": 4.21, "band_gap_eV": 0.0, "states_at_fermi_level_per_eV_per_atom": 0.28, "unenhanced_sommerfeld_coefficient_mJ_per_K2_per_mol_of_atoms": 0.67, "density_g_per_cm3": 8.82, "volume_Å3_per_atom": 15.36, "magnetic_order": "none", "formation_energy_with_spin_orbit_eV_per_atom": -0.312, "band_gap_with_spin_orbit_eV": 0.0, "states_at_fermi_level_with_spin_orbit_per_eV_per_atom": 0.29, "dimensions_of_bonding": 3, "is_polar": false, "nearest_neighbours_Å": {"Cu–Cu": 2.48, "Pt–Cu": 2.55, "Ca–Pt": 2.93}, "neighbours": {"Ca": "3 Pt at 2.93 Å and 15 Cu (3 at 2.93 and 12 at 3.27 Å)", "Pt": "9 Cu (6 at 2.55 and 3 at 2.93 Å) and 3 Ca at 2.93 Å", "Cu1": "6 Cu at 2.52 Å, 3 Ca at 2.93 Å and 3 Pt at 2.93 Å", "Cu2": "6 Cu (2 at 2.48, 2 at 2.52 and 2 at 2.59 Å), 2 Pt at 2.55 Å and 4 Ca at 3.27 Å [distorted icosahedron]"}, "lowest_mixture_of_other_formulas": [{"formula": "CaPtCu", "space_group": "Imma", "share_of_atoms": 0.5, "formation_energy_eV_per_atom": -0.696, "structure_is_from": "Alexandria"}, {"formula": "Cu", "share_of_atoms": 0.5}], "energy_above_that_mixture_meV_per_atom": 25}, "notes_on_the_results": {"notes": ["No lower state came from starting with parallel spins.", "Its electrons could fill whole bands, but these overlap the next by at least 1.44 eV."]}, "run_times": {"relaxation_and_ground_state": ["The learned potential PET-MAD, first guess at the structure, which DFT may not use (6 atoms): 10 s on 4 vCPUs (AMD EPYC).", "Our DFT code, r²SCAN single point, 5 runs (6 atoms): from 8 s (441 k-points, light settings) to 19 s (1,200 k-points) on 4 vCPUs, summing to 68 s.", "Our DFT code, r²SCAN relaxation (6 atoms, 576 k-points, 4 steps): 14 s on 4 vCPUs (AMD EPYC).", "Our DFT code, r²SCAN single point with band energies (6 atoms, 640 k-points, bands at 209 k-points): 29 s on 4 vCPUs (AMD EPYC).", "Our DFT code, r²SCAN single point with density of states (6 atoms, 252 k-points, 2,016-point k-mesh for the density of states): 22 s on 4 vCPUs (Intel Xeon).", "Our DFT code, r²SCAN+SOC single point with density of states (6 atoms, 252 k-points, 2,016-point k-mesh for the density of states): 20 s on 16 vCPUs (AMD EPYC).", "Together these used 15 vCPU-minutes."]}}